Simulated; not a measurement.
{"film": "amorphous In–Zn oxide (In:Zn = 1:2)", "defect": "one added H", "method": "Plane-wave PAW DFT in VASP 6.6.1, with the potentials In_d, Ga_d_GW, Zn, O and H, at 450 eV, in a periodic amorphous cell of about 72 metal atoms, made self-consistent at the one k-point (¼, ¼, ¼). Each run begins with a rough one in PBEsol, which in a charged cell gives a BRMIX warning, as it starts from neutral atoms. Every run is a single point at a structure that r²SCAN relaxed in our DFT code, in a cell that a learned potential had quenched. A defect's structure is a minimum from a search about one site. It needn't be the lowest there, nor its charge the stable one. The cell has one defect for about 100 O, and a uniform background cancels any charge. Its O are matched to the perfect film's by the least movement, which also names any vacant site, and a distance from the defect is from the nearest of that site and its H. r²SCAN and LAK are meta-GGAs, and HSE06 is a screened hybrid. A hyperfine coupling, as ESR or ENDOR sees it, is between the cell's one unpaired electron and a nucleus, with the atoms at rest, scalar relativity and no spin–orbit coupling. It has an isotropic (Fermi contact) part and a dipolar one, and its principal values include both. The core's polarisation is included for O, and left out for the metals. The nuclear g-factors are 5.586 for ¹H, −0.758 for ¹⁷O, 1.231 for ¹¹⁵In, 1.344 for ⁶⁹Ga and 0.350 for ⁶⁷Zn, from PySCF's table. An atom's spin is that within its own sphere, so the atoms' spins add up to less than one, and H's small sphere holds only about 37% of a neutral H atom's. The spread is the share of the atoms over which the spin lies, by the participation ratio of their spins' sizes. The pattern's standard deviation is that in field of all the ESR lines together, resolved splittings included, from the couplings of all the cell's In, Ga and H, taken as those isotopes, over all directions, at a g of 2 and in a much greater field. It isn't one line's width, and where one nucleus gives most of it, ESR may see separate lines. In, Ga and Zn count as bonded to O within 2.65, 2.35 and 2.5 Å, and to H within 2.45, 2.2 and 2.25, and H to O within 1.3.", "film's_making": "The film is modelled by 7 cubic, periodic and stoichiometric cells of 156 atoms, with no surface and no hydrogen of their own. A learned potential cooled each from a melt, at 10 K/ps from 1,900 to 700 K, at no pressure. 1 more of this film's cells was dropped for beginning to crystallise. r²SCAN relaxed the cells to zero pressure, though a cube keeps a shear stress of about 1 GPa, and aged them: it put a vacancy (neutral, and +2) or a proton at each O, or a hydride beside each metal atom, relaxed, undid that and relaxed again, and kept any form that was over 0.04 eV lower with no O–O or metal–metal bond. A wider search can still find lower ones. A sputtered or ALD film isn't made so, and its structure may differ.", "known_errors": "Such a form is almost never the stable one, and many sites have none. In eight small radicals in r²SCAN, each element's largest principal values were on average within 3% of those of PySCF with all electrons. In another, whose spin lies in a p orbital of O, r²SCAN's isotropic part there was 50% too large, and HSE06's 4%. At a Zn with spin in its d shell, the core's term that is left out can exceed the isotropic coupling. In six defects' cells in r²SCAN, four k-points moved the largest isotropic coupling by at most 3%, though in three the gap closed, so a larger cell, which wasn't tried, might not hold the electron so. LAK's and HSE06's values are at r²SCAN's structure, and would differ at their own. No second code has repeated a film.", "lab_check": "Against the largest principal values at ten nuclei, of interstitial Zn in ZnSe, H in CaF₂, muonium in MgO and the radicals ZnH, GaO and InO, HSE06's median miss was 5%, with eight within 30%, which passes our bars of 15% and three quarters. r²SCAN's was 5%, and LAK's 6%. But the only Ga and In among them, in GaO and InO, were 46 and 68% too small in HSE06, 30 and 44% in r²SCAN, and 10 and 12% in LAK. We found no measured coupling of a vacancy, or in a film.", "series": "Hyperfine couplings: added H atoms in amorphous In–Zn oxide (In:Zn = 1:2)", "cell": {"name": "cell 3, site 136", "atoms_with_no_defect": "In24 Zn48 O84", "side_Å": 12.44, "film's_density_g/cm³": 6.17}, "charge": "0", "hydrogen_is": "H on metal", "about_this_form": ["This form is a minimum in r²SCAN, but not in HSE06. Relaxing it in HSE06 in our DFT code led to another structure, with a move of 1.8 Å and a formation energy about 2.7 eV lower, whose highest electron lies in the conduction band. All values here, HSE06's included, are at r²SCAN's structure."], "electrons": "one fewer than O²⁻, OH⁻, H⁻ and H₂ need, as with a neutral H atom or a hole on O", "spin's_spread": {"r²SCAN": 0.048, "LAK": 0.049, "HSE06": 0.038}, "atom_with_the_most_spin_in_its_sphere": {"r²SCAN": "H 156", "LAK": "H 156", "HSE06": "H 156"}, "nuclei,_which_are_any_H_and_the_atoms_with_the_most_spin_or_contact_density": [{"nucleus": "¹H of atom 156", "neighbours_(and_how_many_O_each_metal_has)": "Zn at 1.68 Å (4 O), In at 2.39 Å (5 O); nearest O at 2.44 and 2.60 Å", "spin_in_s,_p_and_d": {"r²SCAN": "0.190 0.000 0.000", "LAK": "0.184 0.000 0.000", "HSE06": "0.224 0.000 0.000"}, "isotropic_coupling_MHz": {"HSE06": 847}, "principal_values_MHz": {"HSE06": [845, 847, 850]}}, {"nucleus": "¹⁷O of atom 147", "from_the_defect_Å": 2.44, "in_the_perfect_film": "Zn at 1.93 Å (4 O), Zn at 1.96 Å (4 O), In at 2.17 Å (6 O), In at 2.35 Å (6 O)", "moved_from_there_Å": 0.12, "spin_in_s,_p_and_d": {"r²SCAN": "0.005 0.149 0.000", "LAK": "0.005 0.157 0.000", "HSE06": "0.005 0.160 0.000"}, "isotropic_coupling_MHz": {"HSE06": -31.8}, "principal_values_MHz": {"HSE06": [-1.2, -1.7, -92.4]}}, {"nucleus": "⁶⁷Zn of atom 53", "from_the_defect_Å": 1.68, "moved_from_there_Å": 0.22, "spin_in_s,_p_and_d": {"r²SCAN": "-0.015 -0.006 0.112", "LAK": "-0.016 -0.009 0.122", "HSE06": "-0.015 -0.003 0.100"}, "isotropic_coupling_MHz": {"HSE06": -68.1}, "principal_values_MHz": {"HSE06": [-44.5, -71.6, -88.3]}}, {"nucleus": "¹⁷O of atom 118", "from_the_defect_Å": 2.6, "moved_from_there_Å": 0.06, "spin_in_s,_p_and_d": {"r²SCAN": "0.003 0.085 0.000", "LAK": "0.003 0.088 0.000", "HSE06": "0.004 0.084 0.000"}, "isotropic_coupling_MHz": {"HSE06": -23.6}, "principal_values_MHz": {"HSE06": [-7.3, -7.4, -56.2]}}, {"nucleus": "¹¹⁵In of atom 21", "neighbours": "O at 2.11, 2.13, 2.13, 2.19, 2.19 and 2.52 Å; nearest metal Zn at 3.09 Å", "from_the_defect_Å": 3.36, "in_the_perfect_film": "O at 2.11, 2.13, 2.13, 2.17, 2.19 and 2.63 Å; nearest metal Zn at 3.06 Å", "moved_from_there_Å": 0.09, "spin_in_s,_p_and_d": {"r²SCAN": "-0.001 -0.001 0.001", "LAK": "-0.002 -0.002 0.001", "HSE06": "-0.001 -0.002 0.000"}, "isotropic_coupling_MHz": {"HSE06": -34.7}, "principal_values_MHz": {"HSE06": [-33.8, -34.5, -35.8]}}, {"nucleus": "¹¹⁵In of atom 20", "neighbours": "O at 2.11, 2.15, 2.17, 2.19 and 2.20 Å; H at 2.39 Å; nearest metal In at 3.28 Å", "from_the_defect_Å": 2.39, "in_the_perfect_film": "O at 2.09, 2.14, 2.17, 2.18 and 2.20 Å; nearest metal In at 3.26 Å", "moved_from_there_Å": 0.08, "spin_in_s,_p_and_d": {"r²SCAN": "-0.003 0.000 0.005", "LAK": "-0.003 0.000 0.005", "HSE06": "-0.004 0.000 0.006"}, "isotropic_coupling_MHz": {"HSE06": -110}, "principal_values_MHz": {"HSE06": [-99, -116, -116]}}, {"nucleus": "¹¹⁵In of atom 9", "neighbours": "O at 2.10, 2.16, 2.16, 2.22, 2.30 and 2.56 Å; nearest metal Zn at 3.06 Å", "from_the_defect_Å": 4.36, "in_the_perfect_film": "O at 2.08, 2.16, 2.16, 2.20, 2.35 and 2.61 Å; nearest metal Zn at 3.06 Å", "moved_from_there_Å": 0.01, "spin_in_s,_p_and_d": {"r²SCAN": "-0.002 0.000 0.001", "LAK": "-0.003 -0.001 0.001", "HSE06": "-0.003 0.000 0.001"}, "isotropic_coupling_MHz": {"HSE06": -70.5}, "principal_values_MHz": {"HSE06": [-68.0, -71.5, -72.1]}}], "ESR_pattern's_standard_deviation_mT": {"whole": {"r²SCAN": 18.6, "LAK": 18.0, "HSE06": 20.8}, "without_the_nucleus_that_adds_most": {"r²SCAN": 13.3, "LAK": 12.9, "HSE06": 14.3}}, "run_times": ["r²SCAN single point with spin, and hyperfine couplings, in VASP (157 atoms): 1,603 s on 16 vCPUs (Intel Xeon).", "LAK single point with spin, and hyperfine couplings, in VASP (157 atoms): 1,436 s on 16 vCPUs (Intel Xeon).", "HSE06 single point with spin, and hyperfine couplings, in VASP (157 atoms): 3,226 s on 32 vCPUs (Intel Xeon)."]}